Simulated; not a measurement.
{"property": "capture of carriers at a defect's level", "host": "α-quartz SiO₂", "formula": "SiO2", "space_group": "P3_221", "defect": "N on a site of O next to N on a site of O", "symbol": "N_O–N_O", "level": "(+2/+1)", "series": ["Capture at the levels of N_O–N_O in α-quartz SiO₂", "Capture at the (+2/+1) level of N_O in α-quartz SiO₂, alone and with a neighbouring defect"], "method": "Every value is calculated by DFT, and not measured, in our plane-wave PAW DFT code. Each is under its method's name: the screened hybrid HSE06; DD-r²SCAN, which is r²SCAN with a share of 1/ε∞ = 0.417 of unscreened exact exchange; the middle-range hybrid HISS; or plain r²SCAN, whose gap is too narrow. The cell has 144 sites, on r²SCAN's lattice, with one mean-value k-point and smooth cutoffs centred on 510 eV (HSE06 and HISS) and 540 eV (DD-r²SCAN and r²SCAN). Each charge's start came from a search of many sites, shapes and spins in r²SCAN and HSE06, on an earlier build. HSE06 relaxed those starts. To find two states that a downhill path joins, one charge's structure is then given the other charge and relaxed. Each method relaxed both states at those spins, and followed each along the line through the minima, with closed shells kept unpolarised. Lower electronic states were searched for at both minima's structures, and not at the other points. The points take a looser SCF tolerance than the default, which moved a test's energy by under 0.2 meV. Where the carrier leaves its orbital on the defect, the difference of the two curves is extended as a straight line. Levels have Kumagai and Oba's correction (Phys. Rev. B 89, 195205), and count from that method's own band edges. The ions beyond the cell are added, as a second vibration that a point charge displaces, to the relaxation energies, Huang–Rhys factors, light, barriers and cross-sections. Cross-sections follow Alkauskas, Yan and Van de Walle (Phys. Rev. B 90, 075202), on each method's anharmonic curves. All take HSE06's electron–phonon coupling with the bands within 26 meV of the edge, uncorrected for the cell's charge, and a point charge's Sommerfeld factor at HSE06's harmonic mean mass. That analysis is by our own code. There is no spin–orbit coupling, dispersion term, vibrational entropy or narrowing of the gap by vibrations.", "lab_check": {"result": "This kind missed most of the marks that were set before it was compared with measurements. Only its levels passed. The figures are HSE06's, mostly for Si, Ge and GaN, and no gate oxide or silicon nitride was checked.", "levels": "Passed in HSE06 and DD-r²SCAN, and missed in the other two. 55 of 57 were found, and missed by 0.13 eV on average (10% of the gap), and by up to 0.67. DD-r²SCAN's missed by 0.13, HISS's by 0.18 and r²SCAN's by 0.28. Differences within a host missed by 0.14 eV, which is 90% of their mean size, though those over 0.2 eV had the right sign in 93% of pairs. The only three in oxides (Ga₂O₃ and ZnO) were all about 0.4 eV too shallow (34 to 71% of their depth). HSE06's gaps of GaN and AlN are 8% too narrow, and the other hybrids' 5 to 16% too wide. Oxides' gaps may be further off.", "relaxation_energies": "Missed. 20 were too large by 0.17 eV on average (53% of the measured mean), as an offset and not a factor, and the other hybrids' were larger still. In GaN about 0.07 eV of that comes from how the measured ones are defined. Changes within a host were good to 28%, and those over 0.1 eV had the right sign in 96% of pairs. Ten phonon energies were 37% too low, largely as they leave out the ions beyond the cell.", "light": "Missed. All 16 energies were too low, by 0.45 eV on average (17%; DD-r²SCAN's missed by 12% and HISS's by 11%) and by up to 1.3 in ZnO, though changes over 0.2 eV within a host all had the right sign. Ten widths in GaN were within 11% on average, but their order was unreliable.", "cross_sections": "Missed badly. 30 of 44 got a value. The 16 that release under three times their relaxation energy were off by a median factor of 10, and by up to 10⁵. The other 14 were off by a median factor of about 6,000, and by up to 10¹⁰ or more, nearly all too low, as were all 7 at attractive centres.", "barriers": "Missed. The cross-sections' own had a value for only 11, which missed by 0.02 eV on average, or as much as their size. Of the 16 classical barriers on the curves, 8 were under 0.1 eV, and the rest were 0.12 to 2.3 eV. So a high barrier or a small cross-section here doesn't show that the real capture is slow."}, "known_error": "A random sample, of 69 levels of 25 defects, was repeated in HSE06 in a cell about twice as large, at one k-point. In gaps over 2 eV the levels moved by 0.3% of the gap on average, the relaxation energies by 1.5% of their mean and the barriers by 5% of theirs. In narrower gaps those were 1.3%, 7% and 27%, the last mostly in a few cases. Cross-sections typically moved under twofold, but at worst by over 10⁵ (in Ge). By the later, fuller set of those repeats, about one in nine distances between the minima, and one in seven Huang–Rhys factors, moved by 10% or more. Searching 26 crossings in all coordinates changed their barriers by about 20% of their mean, and lowered 5 by over 0.1 eV. In a small cell, VASP's HSE06 repeated 172 sums of the two relaxation energies to 0.3% of their mean in the wider gaps, and to 0.5% in the narrower. In one more it ended in another electronic state, and was 55% higher. A barrier that rests on an extended curve is rough. Searching 61 defects again, with three times the random moves, found a lower state at 7 of their 183 stable charges (4%).", "definitions": "Q is the mass-weighted distance along the straight line from the higher charge's minimum (x = 0) to the lower's (x = 1). A charge's relaxation energy is its energy at the other's structure above its own minimum. Its phonon energy is from the cell's curvature along Q about that minimum, and its Huang–Rhys factor counts the phonons in its relaxation. A barrier on the curves is the least classical energy at which the two states meet, with the carrier at its band's edge. Tunnelling or a crossing off the line can make a real activation energy far lower, and a repulsive centre's field adds to it. Marcus's is (released − λ)²/4λ, for the mean relaxation energy λ, where the two are within twofold. A capture is inverted if it releases more than the final charge's relaxation energy. Light's energies are vertical ones, between the level and that band's edge. They're given where they lie in the gap and both charges keep the carrier on the defect, and don't show that it glows. A width is at half height, for a Gaussian. It takes one vibration along the line for all those in the cell, and so is narrower than they would give wherever soft and stiff ones both take part. A cross-section is for direct capture by many phonons alone, into one final structure, and is the coefficient over √(3kT/m), with the density-of-states mass. It leaves out capture through excited or hydrogen-like states, other vibrations, Auger capture and light, so a real one can be far larger. The carrier is taken to be in its band, though many oxides trap holes by themselves. A host's atom between the sites, with an empty site beside it, has sometimes just swung aside by about 1 Å, with its bonds whole. A small v is a vacancy.", "notes_with_values_in_HSE06_unless_they_name_another_method": ["Some of these results are doubtful; see the notes after them."], "band_gap_eV": {"HSE06": 7.82, "DD-r²SCAN": 10.58, "HISS": 8.97, "r²SCAN": 6.61}, "level_above_valence_band_eV": {"HSE06": 0.87, "DD-r²SCAN": 2.28, "HISS": 1.37, "r²SCAN": 0.04}, "distance_between_the_minima_u½Å": {"HSE06": 2.63, "DD-r²SCAN": 2.71, "HISS": 2.63, "r²SCAN": 2.45}, "longest_move_of_an_atom_Å": {"HSE06": 0.15, "DD-r²SCAN": 0.16, "HISS": 0.15, "r²SCAN": 0.14}, "part_of_each_relaxation_energy_from_ions_beyond_the_cell_eV": 0.33, "states": [{"charge": 2, "net_spin_μB": 0, "structure_in_HSE06": "One N lies 0.76 Å from a 2-fold site of O, with 1 N at 1.25 Å and 2 Si at 1.91 to 2.11 Å. One N lies between the sites, with 1 N at 1.25 Å and 2 Si at 2.00 Å. A 2-fold site of O is empty, 2.66 Å from the N and 1.44 Å from the N. Those two atoms are 1.25 Å apart.", "relaxation_energy_eV": {"HSE06": 1.58, "DD-r²SCAN": 1.83, "HISS": 1.77, "r²SCAN": 1.19}, "phonon_energy_meV": {"HSE06": 40, "DD-r²SCAN": 41, "HISS": 42, "r²SCAN": 39}, "Huang_Rhys_factor": {"HSE06": 34.0, "DD-r²SCAN": 39.0, "HISS": 37.0, "r²SCAN": 25.0}}, {"charge": 1, "net_spin_μB": 1, "structure_in_HSE06": "One N lies 0.65 Å from a 2-fold site of O, with 1 N at 1.38 Å and 2 Si at 1.81 to 1.88 Å. One N lies between the sites, with 1 N at 1.38 Å and 2 Si at 1.85 to 1.86 Å. A 2-fold site of O is empty, 2.75 Å from the N and 1.41 Å from the N. Those two atoms are 1.38 Å apart.", "relaxation_energy_eV": {"HSE06": 1.85, "DD-r²SCAN": 2.02, "HISS": 1.97, "r²SCAN": 1.7}, "phonon_energy_meV": {"HSE06": 45, "DD-r²SCAN": 46, "HISS": 47, "r²SCAN": 45}, "Huang_Rhys_factor": {"HSE06": 37.0, "DD-r²SCAN": 39.0, "HISS": 38.0, "r²SCAN": 33.0}}], "electron_capture": {"reaction": "N_O–N_O(+2) + e⁻ → N_O–N_O(+1)", "centre": "attractive", "energy_released_eV": {"HSE06": 6.96, "DD-r²SCAN": 8.3, "HISS": 7.6, "r²SCAN": 6.57}, "barrier_rests_on_an_extended_curve_in": "r²SCAN", "barrier_on_the_curves_eV": {"HSE06": "over 2.5", "DD-r²SCAN": "over 2.5", "HISS": "over 2.5", "r²SCAN": "over 2.5"}, "Marcus's_barrier_eV": {"HSE06": "over 2.5", "DD-r²SCAN": "over 2.5", "HISS": "over 2.5", "r²SCAN": "over 2.5"}, "emitted_light_eV": {"HSE06": 5.1, "DD-r²SCAN": 6.28, "HISS": 5.63, "r²SCAN": 4.87}, "its_width_at_0_K_eV": {"HSE06": 0.77, "DD-r²SCAN": 0.8, "HISS": 0.79, "r²SCAN": 0.76}, "absorbed_light_that_frees_the_carrier_eV": {"DD-r²SCAN": 10.13}, "doubts_on_the_cross_section": "In HSE06 the capture releases over three times its relaxation energy, where one vibration gives far too little, and other routes usually take over. An attractive centre often captures much faster through its hydrogen-like states.", "direct_multiphonon_cross_section_at_300_K_cm²": {"HSE06": "under 1e-24", "DD-r²SCAN": "under 1e-24", "HISS": "under 1e-24", "r²SCAN": "under 1e-24"}, "in_HSE06": {"coupling_eV_per_u½Å": 0.011, "coupling_taken_at": "N_O–N_O(+1)", "Sommerfeld_factor_at_300_K": 51.0}}, "hole_capture": {"reaction": "N_O–N_O(+1) + h⁺ → N_O–N_O(+2)", "centre": "repulsive", "energy_released_eV": {"HSE06": 0.87, "DD-r²SCAN": 2.28, "HISS": 1.37, "r²SCAN": 0.04}, "barrier_on_the_curves_eV": {"DD-r²SCAN": 0.03, "HISS": 0.03}, "Marcus's_barrier_eV": {"HSE06": 0.11, "DD-r²SCAN": 0.02, "HISS": 0.03, "r²SCAN": 0.34}, "emitted_light_eV": {"DD-r²SCAN": 0.45}, "absorbed_light_that_frees_the_carrier_eV": {"HSE06": 2.72, "DD-r²SCAN": 4.3, "HISS": 3.34, "r²SCAN": 1.74}, "doubts_on_the_cross_section": "In DD-r²SCAN and HISS the curves cross close to the minimum at which the coupling was taken, where a coupling that is linear in the move vanishes, so the cross-section may be off tenfold or more, mostly by being too small. A point charge overstates the repulsion of so heavy or weakly screened a carrier.", "direct_multiphonon_cross_section_at_300_K_cm²": {"HSE06": "under 1e-24", "DD-r²SCAN": "under 1e-24", "HISS": "under 1e-24", "r²SCAN": "under 1e-24"}, "in_HSE06": {"coupling_eV_per_u½Å": 0.012, "coupling_taken_at": "N_O–N_O(+1)", "Sommerfeld_factor_at_300_K": 4.2e-10}}, "agreement_between_methods": {"the_level_lies": {"in the gap's lower half": "HSE06, DD-r²SCAN, HISS and r²SCAN"}, "the_lower_barrier_on_the_curves_is": {"the hole's": "HSE06, DD-r²SCAN, HISS and r²SCAN"}, "the_electron's_capture_is": {"inverted": "HSE06, DD-r²SCAN, HISS and r²SCAN"}, "the_hole's_capture_is": {"not inverted": "HSE06, HISS and r²SCAN", "inverted": "DD-r²SCAN"}, "range_of_λ_among_the_hybrids_as_percent_of_its_mean": 11}, "atoms_in_HSE06": {"orbital_that_takes_the_carrier": "By Löwdin's projections at x = 0.5 and one k-point, which can make like atoms differ, it has 43% on N1 (mostly p) and 42% on N2 (mostly p), and 0% on the half of the atoms that is furthest from the defect.", "bonds_and_near_distances_that_change_most_Å_from_+2_to_+1": ["Si4–N1 2.107 → 1.877", "Si1–N2 1.998 → 1.854", "Si3–N2 2.001 → 1.861", "N1–N2 1.248 → 1.377", "Si2–N1 1.911 → 1.814", "Si4–O1 1.593 → 1.618"], "columns": "atom | place at x = 0, in Å from the defect's middle | move to x = 1, in Å | moments at x = 0 and 1, in μB | Bader charges likewise", "nearest_atoms": ["N1 | -1.09 -0.46 0.54 | -0.10 0.01 0.03 | 0.00 0.41 | -0.80 -1.21", "N2 | -0.07 -0.11 -0.09 | 0.02 0.03 -0.03 | 0.00 0.41 | -0.80 -1.19", "Si1 | -0.20 1.15 -1.64 | 0.00 -0.06 0.10 | 0.00 0.03 | 3.29 3.30", "Si2 | -0.63 -1.28 2.20 | -0.07 0.08 -0.05 | 0.00 0.03 | 3.29 3.30", "Si3 | 1.54 -1.18 0.43 | -0.13 0.06 -0.05 | 0.00 0.03 | 3.27 3.29", "Si4 | -3.12 -0.64 0.02 | 0.15 0.00 0.01 | 0.00 0.03 | 3.28 3.30", "O1 | -4.01 -0.98 1.30 | 0.06 0.02 -0.02 | 0.00 0.00 | -1.66 -1.67", "O2 | 5.39 -1.33 1.16 | -0.09 0.00 -0.09 | 0.00 0.00 | -1.67 -1.68"]}, "curves_in_HSE06": {"columns": "x | Q in u½Å | the cell's energy in eV above its own minimum, of N_O–N_O(+2) | of N_O–N_O(+1). Brackets mark a point that the curve leaves out, as one charge's electrons are changing their state there or before it, and a dash one that wasn't obtained.", "points": ["-1.35 | -3.54 | 2.620 | 7.993", "-1.01 | -2.64 | 1.413 | 5.859", "-0.67 | -1.75 | 0.608 | 4.088", "-0.33 | -0.86 | 0.144 | 2.631", "0.00 | 0.00 | 0.000 | 1.521", "0.25 | 0.66 | 0.081 | 0.872", "0.50 | 1.31 | 0.320 | 0.396", "0.75 | 1.97 | 0.713 | 0.101", "1.00 | 2.63 | 1.244 | 0.000", "1.30 | 3.41 | 1.997 | 0.150", "1.59 | 4.17 | (2.809) | 0.613", "1.88 | 4.93 | (3.707) | 1.414", "2.17 | 5.70 | – | 2.611"]}, "host_crystal": {"primitive_cell_Å": ["4.9192 0.0000 0.0000", "-2.4596 4.2602 0.0000", "0.0000 0.0000 5.4160"], "supercell_matrix": [[-2, 1, 0], [-2, -3, 0], [2, 1, 2]], "nearest_image_Å": 13, "means_over_directions_in_r²SCAN": {"optical_permittivity": 2.4, "static_permittivity": 4.5, "mean_longitudinal_optical_phonon_meV": 124}, "masses_of_one_band_and_valley_in_HSE06": {"electron": {"density_of_states": 0.49, "harmonic_mean": 0.49}, "hole": {"density_of_states": 4.2, "harmonic_mean": 3.0}}}, "notes_on_the_results": {"notes_with_values_in_HSE06_unless_they_name_another_method": ["In N_O–N_O(+2), N has left its site.", "The search for starts, in HSE06 or r²SCAN, met a state well under its own lowest N_O–N_O(+2), at this charge or another, in which the host had rearranged further or another defect had formed. That state wasn't taken as a start.", "At the other charge's structure N_O–N_O(+2) has a lower electronic state than the one whose values are given: by 0.11 eV in DD-r²SCAN (net spin 0 μB) and 0.07 eV in r²SCAN (net spin 0 μB).", "In N_O–N_O(+1), N has left its site.", "A level that involves a strongly relaxed state can depend on the cell. "]}, "run_times": ["HSE06 relaxation and search for lower electronic states in our DFT code, 3 runs (144 atoms): 18 s each on one H100.", "HSE06 in our DFT code: both charges' relaxations, the points of both curves, and the searches for lower electronic states (144 atoms): 117 s on one H100.", "HSE06 relaxation of the perfect supercell, and band edges in the primitive cell, in our DFT code (144 atoms): 15 s on one H200.", "HSE06 electron–phonon couplings with the band edges in our DFT code (144 atoms): 100 s on one H100.", "DD-r²SCAN in our DFT code: both charges' relaxations, the points of both curves, and the searches for lower electronic states (144 atoms): 188 s on one H100.", "DD-r²SCAN relaxation of the perfect supercell, and band edges in the primitive cell, in our DFT code (144 atoms): 14 s on one H200.", "HISS in our DFT code: both charges' relaxations, the points of both curves, and the searches for lower electronic states (144 atoms): 184 s on one H100.", "HISS relaxation of the perfect supercell, and band edges in the primitive cell, in our DFT code (144 atoms): 24 s on one H200.", "r²SCAN in our DFT code: both charges' relaxations, the points of both curves, and the searches for lower electronic states (144 atoms): 867 s on 32 vCPUs (Intel Xeon 6975P-C).", "r²SCAN relaxation of the perfect supercell, and band edges in the primitive cell, in our DFT code (144 atoms): 10 s on 32 vCPUs (AMD EPYC)."]}